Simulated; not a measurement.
{"formula": "MnGeO3", "space_group": "C2/c", "property": "surface energy and band edges", "of": {"face": "(1 1 0)", "termination": "O, with Mn at 0.45 Å beneath it as cut"}, "method": {"name": "r²SCAN+U (U = 1.7 eV on Mn) on a slab, with HSE06 for the band edges that are marked so", "program": "dft", "known_error": "Magnets with a gap are untested, and on ten faces of other crystals ionisation energies were on average 0.8 eV too low in r²SCAN and 0.4 eV off in HSE06, and up to 1.7 and 1.1 too low. No slab in those tests had a U."}, "notes": ["The slab was started in the crystal's magnetic order, and no other was tried at the face.", "The moments are sizes, for each element's outermost atoms, however deep those lie. Each is within a sphere whose radius is about 0.4 of its atom's shortest bond, so a change in that bond at the face changes the value by that alone.", "The cut breaks 16.9 Mn–O (2.17 to 2.24 Å) bonds per nm², for the two new faces together.", "With a U, the d or f electrons at a face may have several states, and no other was sought.", "The slab is bare and stoichiometric. A learned potential (PET-OMat) chose its cut and starting positions, from which r²SCAN+U relaxed it, with its middle held. A reconstruction may have been missed.", "The remaining notes are on the crystal's structure and ground state.", "In our tests on oxides of divalent Mn or Ni, the gap in r²SCAN with a U was mostly too narrow, by up to 1.8 eV.", "r²SCAN+U can choose the wrong magnetic order, or give one to a crystal that really has none."], "values": {"surface_energy_J_per_m2": 0.77, "ionisation_energy_eV": 5.91, "electron_affinity_eV": 4.26, "ionisation_energy_hse06_eV": 6.54, "electron_affinity_hse06_eV": 3.92, "gap_at_face_eV": 1.64, "tensile_surface_stress_averaged_over_directions_N_per_m": 1.6, "outer_atoms_move_out_from_slab_middle_A": {"O": -0.02}, "moment_within_spheres_of_topmost_atoms_μB": {"Mn": 3.99}, "their_moment_within_spheres_in_the_crystal_μB": {"Mn": 4.22}}, "structure": {"cell": {"a": 9.942, "b": 9.283, "c": 5.272, "beta": 101.61}, "sites": [["Mn", "4e", 0, 0.0955, 0.25], ["Mn", "4e", 0, 0.7239, 0.25], ["Ge", "8f", 0.2018, 0.4082, 0.2823], ["O", "8f", 0.1194, 0.0918, 0.6421], ["O", "8f", 0.1198, 0.2617, 0.1233], ["O", "8f", 0.1434, 0.4376, 0.5807]], "relaxed_in": "r²SCAN+U (U = 1.7 eV on Mn)", "starting_structure": "a calculated one from the Materials Project", "slab": {"atoms": 60, "thickness_A": 20.2, "surface_cell": {"a": 5.27, "b": 6.8, "gamma": 81.5}}}, "ground_state": {"method": "r²SCAN+U", "program": "dft", "energy_above_hull_meV_per_atom": 0, "magnetic_order": "antiferromagnetic"}, "run_times": {"this_property": ["The learned potential PET-OMat, first guess at the structure, which DFT may not use (20 atoms): 8 s on 4 vCPUs (Intel Xeon).", "The learned potential PET-OMat, screening and relaxations of candidate slabs, 4 runs: from 78 s (at most 96 atoms, 1 face) to 8.2 min (at most 96 atoms, 13 faces) on 16 vCPUs (AMD EPYC), summing to 19 min.", "r²SCAN+U relaxation in a fixed cell, 6 runs (spin-polarised, cell with vacuum): from 44 s (40 atoms, 12 k-points, 4 steps) to 2.3 min (100 atoms, 8 k-points, 3 steps) on 16 vCPUs (AMD EPYC), summing to 7.8 min.", "r²SCAN+U single point, 10 runs (spin-polarised): from 15 s (20 atoms, 72 k-points) to 99 s (100 atoms, 12 k-points, cell with vacuum) on 16 vCPUs (AMD EPYC), summing to 6.0 min.", "r²SCAN+U single point, 2 runs (20 atoms, spin-polarised): 25 s (45 k-points) and 42 s (48 k-points) on 4 vCPUs (AMD EPYC).", "r²SCAN+U single point with band energies, 3 runs (spin-polarised, cell with vacuum): from 93 s (60 atoms, 9 k-points, bands at 20 k-points) to 5.5 min (100 atoms, 12 k-points, bands at 22 k-points) on 16 vCPUs (AMD EPYC), summing to 9.2 min.", "r²SCAN+U single point with band energies (20 atoms, 36 k-points, bands at 1 k-point, spin-polarised): 25 s on 4 vCPUs (AMD EPYC).", "HSE06 single point with band energies (20 atoms, 36 k-points, bands at 1 k-point, spin-polarised): 59 s on 16 vCPUs (AMD EPYC).", "HSE06 single point, 3 runs (spin-polarised, cell with vacuum): from 63 s (40 atoms, 4 k-points) to 2.6 min (60 atoms, 6 k-points) on 16 vCPUs (AMD EPYC), summing to 5.4 min.", "Together these used 13 vCPU-hours.", "These runs were for 3 cuts of its faces together."]}}